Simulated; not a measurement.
{"formula": "MnGaAl3", "space_group": "Imma", "property": "relaxed structure and formation energy", "method": {"name": "r²SCAN", "program": "our DFT code", "known_error": "On magnetic metals in our tests, it missed measured formation enthalpies by 0.08 eV per atom and volumes by 2% on average. Its competing phases and elements may have used any of our builds. Put on one zero, their energies agreed within 0.13 meV per atom in nine of ten, but about one magnetic run in fifty ended in another state."}, "notes": ["A learned potential took the relaxation's first steps, and DFT finished it. No distortion of lower symmetry was looked for, except any that an order of spins or orbitals brings, so the crystal may be unstable against one.", "The hull is built from a list of measured and predicted phases of these elements, in the same method. Most of those were relaxed by a learned potential and then loosely by DFT, which in a few left the potential's cell as it was.", "In our tests the cohesive energies of 22 transition metals missed by 0.4 eV per atom on average, and a compound carries its elements' errors in proportion.", "The states at the Fermi level are averaged over about 0.1 eV.", "A label such as Al1 counts that element's sites, in the structure's order.", "Our list of phases has no other structure of this formula, so none was compared.", "r²SCAN can give a metal moments that are too large, or that the real one lacks, and can choose the wrong order."], "structure": {"cell": {"a": 4.938, "b": 9.762, "c": 6.536}, "sites": [["Mn", "4e", 0, 0.25, 0.9209], ["Ga", "4a", 0, 0, 0], ["Al", "4c", 0.25, 0.25, 0.25], ["Al", "8h", 0, 0.1181, 0.5946]], "relaxed_in": "r²SCAN", "before_relaxation": {"source": "a calculated one from the Alexandria database", "space_group": "Imma", "cell": {"a": 4.948, "b": 9.734, "c": 6.494}, "sites": [["Mn", "4e", 0, 0.25, 0.9225], ["Ga", "4a", 0, 0, 0], ["Al", "4c", 0.25, 0.25, 0.25], ["Al", "8h", 0, 0.1173, 0.5992]]}}, "values": {"formation_energy_eV_per_atom": -0.081, "energy_above_hull_meV_per_atom": 99, "cohesive_energy_eV_per_atom": 3.45, "band_gap_eV": 0.0, "states_at_fermi_level_per_eV_per_atom": 0.3, "unenhanced_sommerfeld_coefficient_mJ_per_K2_per_mol_of_atoms": 0.71, "density_g_per_cm3": 4.33, "volume_Å3_per_atom": 15.75, "magnetic_order": "antiferromagnetic", "kind_of_order_is_decided_in_this_method": true, "net_moment_μB_per_formula_unit": 0.0, "dimensions_of_bonding": 3, "is_polar": false, "nearest_neighbours_Å": {"Al–Al": 2.47, "Mn–Al": 2.48, "Mn–Ga": 2.49}, "neighbours": {"Mn": "8 Al (2 at 2.48, 2 at 2.49 and 4 at 2.79 Å) and 2 Ga at 2.49 Å", "Ga": "2 Mn at 2.49 Å (180° apart) and 10 Al (4 at 2.79, 2 at 2.89 and 4 at 3.19 Å)", "Al1": "6 Al (2 at 2.47 and 4 at 2.87 Å), 2 Mn at 2.48 Å and 4 Ga at 3.19 Å", "Al2": "3 Mn (1 at 2.49 and 2 at 2.79 Å), 4 Al (1 at 2.58, 1 at 2.62 and 2 at 2.87 Å) and 3 Ga (2 at 2.79 and 1 at 2.89 Å)"}, "shortest_distances_of_other_pairs_Å": {"Mn–Mn": 3.33}, "lowest_mixture_of_other_formulas": [{"formula": "Mn3Al10", "space_group": "P6_3/mmc", "share_of_atoms": 0.78, "formation_energy_eV_per_atom": -0.214, "structure_is_from": "the Materials Project"}, {"formula": "Ga", "share_of_atoms": 0.12}, {"formula": "MnGa4", "space_group": "Im-3m", "share_of_atoms": 0.1, "formation_energy_eV_per_atom": -0.14, "structure_is_from": "the Materials Project"}], "energy_above_that_mixture_meV_per_atom": 99}, "repeats": [{"of": "relaxation and ground state", "report": ["VASP relaxed MnGaAl₃ again in r²SCAN, from our DFT code's structure but with its own starting spins, with VASP's own PAW files and energies of the elements. Our DFT code's values are in brackets.", "It has space group Imma, with a = 4.938 Å (4.938 Å), b = 9.756 Å (9.762 Å), c = 6.537 Å (6.536 Å), and no atom shifted by more than 0.003 Å within the cell.", "Formation energy: −0.079 eV per atom (−0.081).", "Volume: 15.75 Å³ per atom (15.75).", "Gap: 0.00 eV (0.00).", "Net moment: 0.00 μB per formula unit (0.00).", "Largest site moment: 2.28 μB (2.29).", "Magnetism: antiferromagnetic, with no net moment. Spins are parallel out to 4.96 Å, and opposed in all of the Mn–Mn pairs at 4.99 Å and in all at 6.37 Å. The spins form alternating (010) layers, 4.9 Å apart. The moments within atomic spheres, whose radii are about 0.4 of each atom's shortest bond and so grow with it, are Mn ±2.28, Al1 ±0.06, Al2 ±0.03 μB.", "This is the lowest state found from 15 collinear starts. On the structure relaxed from parallel spins, rougher runs with fewer k-points give the states these energies in meV per Mn, by the share of Mn–Mn pairs that are opposed: this order (none at 3.33 Å, none at 4.94 Å, none at 4.96 Å and all at 4.98 Å), −54; none at 3.33 Å, none at 4.94 Å, all at 4.96 Å and half at 4.98 Å, −4.5; parallel, 0; half at 3.33 Å, all at 4.94 Å, half at 4.96 Å and none at 4.98 Å, +12.6; all at 3.33 Å, none at 4.94 Å, all at 4.96 Å and all at 4.98 Å, +61. With each relaxed and with the full k-points, this state lies 56 meV per Mn below parallel spins. The list leaves out further states, from +54 up."], "run_times": {"this_calculation": ["The learned potential PET-OMat, finite-difference Hessian to precondition DFT's relaxation, 4 runs: from 12 s (10 atoms) to 15 s (20 atoms) on 4 vCPUs, summing to 53 s."]}}], "notes_on_the_results": {"notes": ["The formation energy is relative to antiferromagnetic δ-Mn (lower in r²SCAN than its usual form), α-Ga and fcc Al.", "Its electrons could fill whole bands, but these overlap the next by at least 0.90 eV."]}, "run_times": {"relaxation_and_ground_state": ["The learned potential PET-OMat, first guess at the structure, which DFT may not use (10 atoms): 7 s on 4 vCPUs (Intel Xeon).", "Our DFT code, r²SCAN single point, 15 runs: from 7 s (10 atoms, 72 k-points, spin-polarised) to 65 s (20 atoms, 128 k-points, spin-polarised, light settings) on 4 vCPUs, summing to 6.1 min.", "Our DFT code, r²SCAN single point, 2 runs (20 atoms, 128 k-points, spin-polarised, light settings): 5 to 11 s each on 16 vCPUs.", "Our DFT code, r²SCAN single point (20 atoms, 288 k-points, spin-polarised): 3 s on one H100 GPU.", "Our DFT code, r²SCAN relaxation (10 atoms, 256 k-points, spin-polarised, 7 steps): 20 s on 4 vCPUs (AMD EPYC 9R45).", "Our DFT code, r²SCAN relaxation, 2 runs (spin-polarised, 4 steps): 16 s (10 atoms, 576 k-points) and 26 s (20 atoms, 288 k-points) on 16 vCPUs (Intel Xeon).", "Our DFT code, r²SCAN relaxation, 2 runs (20 atoms, spin-polarised): 4 s (120 k-points, 6 steps) and 5 s (128 k-points, 8 steps) on one H100 GPU.", "Our DFT code, r²SCAN single point with band energies (20 atoms, 288 k-points, bands at 162 k-points, spin-polarised): 51 s on 16 vCPUs (Intel Xeon).", "Together these used 55 vCPU-minutes and 11 s of an H100."]}}